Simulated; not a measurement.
{"formula": "C12H11Cl3N3Ru", "space_group": "P-1", "property": "orbital make-up of the electronic states", "method": {"name": "r²SCAN+rVV10, with Löwdin's projections of the states", "program": "our DFT code", "known_error": "In our tests on 61 crystals, our DFT code and VASP agreed within 0.05 eV on a centre and 1 point on a share nine times in ten, but another choice of orbitals often changes a share by 10 to 60% of itself, and typically moves a centre by 0.1 eV, or by 0.3 for an early metal's d and 0.7 for a metal's p."}, "notes": ["Our DFT code projects the states on free atoms' orbitals, made orthogonal by Löwdin's method, and our own script averages over energy, so counts and shares are approximate.", "A shell's centre is the mean energy of the middle 80% of its filled states, over all its element's atoms, and its marks are the means around their 10% and 90% points. Its count includes its share of the bonds, so a formally empty shell has one too.", "What a shell has below the lowest energy that is counted, as in the 2s bands of N, O and F, is left out, so its count can be short.", "Energies are from the valence-band top, and states are counted down to −12 eV. A shell may have gaps between its marks, so its centre is a mean and needn't be a level. Weight in a distant band can pull a mark far out, and the centre too.", "The shares of the highest filled and the lowest empty state are means over any states that are degenerate with them. Those within 0.3 eV can differ, since a flatter band nearby can outweigh that state.", "The rest of the states lies in shells that aren't named, such as most elements' outer s, or in no orbital, as between the atoms. Most metals' empty p shells aren't projected on, so their neighbours' counts and shares take in part of that weight.", "The remaining notes are on the crystal's structure and ground state.", "Without a U, the gap in r²SCAN+rVV10 of a compound with moments on an open d shell can be several times too narrow.", "r²SCAN+rVV10 can choose the wrong magnetic order, or give one to a crystal that really has none."], "caution": "The crystal's structure or ground state is in some doubt; see the notes after the results.", "structure": {"cell": {"a": 6.843, "b": 7.954, "c": 12.602, "alpha": 87.04, "beta": 88.87, "gamma": 88.97}, "sites": [["Ru", "2i", 0.1809, 0.362, 0.27], ["C", "2i", -0.0051, 0.8607, 0.1874], ["C", "2i", 0.0919, 0.7062, 0.1992], ["C", "2i", 0.1227, 0.8238, 0.575], ["C", "2i", 0.1467, 0.3925, 0.6793], ["C", "2i", 0.1771, 0.1124, 0.7558], ["C", "2i", 0.2487, 0.2407, 0.6876], ["C", "2i", 0.2692, 0.8902, 0.5016], ["C", "2i", 0.2799, 0.6683, 0.1493], ["C", "2i", 0.3506, 0.4131, 0.9196], ["C", "2i", 0.3799, 0.7815, 0.0812], ["C", "2i", 0.4341, 0.2606, 0.9548], ["C", "2i", 0.4587, 0.5225, 0.854], ["N", "2i", 0.0082, 0.7674, 0.6342], ["N", "2i", 0.0191, 0.5813, 0.2653], ["N", "2i", 0.3583, 0.5149, 0.1779], ["H", "2i", 0.0542, 0.9615, 0.1364], ["H", "2i", 0.1978, 0.4955, 0.6275], ["H", "2i", 0.2046, 0.45, 0.9445], ["H", "2i", 0.2542, -0.0074, 0.7652], ["H", "2i", 0.2417, 0.8503, 0.4217], ["H", "2i", 0.2669, 0.0276, 0.4993], ["H", "2i", 0.3116, 0.9007, 0.0576], ["H", "2i", 0.3837, 0.2273, 0.6424], ["H", "2i", 0.3541, 0.1777, 1.0102], ["H", "2i", 0.4121, 0.8414, 0.5272], ["H", "2i", 0.4015, 0.6448, 0.827], ["Cl", "2i", 0.0083, 0.2863, 0.1192], ["Cl", "2i", 0.334, 0.451, 0.4195], ["Cl", "2i", 0.3843, 0.1173, 0.2623]], "relaxed_in": "r²SCAN+rVV10", "starting_structure": "a measured one from the Crystallography Open Database"}, "values": {"filled_shells": {"Ru 4d": {"electrons_per_atom": 6.5, "centre_eV": -2.35, "lower_mark_eV": -6.1, "upper_mark_eV": -0.2}, "C 2p": {"electrons_per_atom": 2.6, "centre_eV": -5.76, "lower_mark_eV": -9.3, "upper_mark_eV": -2.3}, "N 2p": {"electrons_per_atom": 3.4, "centre_eV": -5.73, "lower_mark_eV": -9.3, "upper_mark_eV": -3.0}, "H 1s": {"electrons_per_atom": 0.6, "centre_eV": -6.5, "lower_mark_eV": -9.5, "upper_mark_eV": -4.1}, "Cl 3p": {"electrons_per_atom": 5.5, "centre_eV": -2.48, "lower_mark_eV": -4.3, "upper_mark_eV": -1.1}}, "shares_within_0.3_eV_of_the_valence_band_top_percent": {"Ru 4d": 59, "Cl 3p": 27, "C 2p": 11, "H 1s": 1, "the rest": 1}, "shares_within_0.3_eV_of_the_conduction_band_bottom_percent": {"Ru 4d": 69, "Cl 3p": 20, "C 2p": 9, "the rest": 2}, "shares_of_the_highest_filled_state_percent": {"Ru 4d": 60, "Cl 3p": 28, "C 2p": 11, "H 1s": 1, "the rest": 1}, "shares_of_the_lowest_empty_state_percent": {"Ru 4d": 68, "Cl 3p": 20, "C 2p": 10, "the rest": 2}, "other_spins_edge_below_the_valence_band_top_eV": 0.31, "other_spins_edge_above_the_conduction_band_bottom_eV": 1.11, "top_and_bottom_have_opposite_spins": false}, "ground_state": {"method": "r²SCAN+rVV10", "program": "our DFT code", "energy_above_hull_meV_per_atom": 242, "magnetic_order": "ferromagnetic", "kind_of_order_is_decided_in_this_method": false}, "notes_on_the_results": {"notes": ["The remaining notes are on the crystal's structure and ground state.", "Its volume ends 5% smaller than in the measured structure from which it began. The calculation leaves out thermal and zero-point expansion.", "The magnetic order is undecided, since the lowest states are too close to rank with confidence.", "The ground state leaves out spin–orbit coupling, which is strong on Ru, and can change or remove the moments, and with them the order and any gap."]}, "run_times": {"this_property": ["Our DFT code, r²SCAN+rVV10 single point with density of states (60 atoms, 60 k-points, 280-point k-mesh for the density of states, spin-polarised): 12 min on 16 vCPUs (AMD EPYC)."]}}